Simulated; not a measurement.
{"material": "amorphous Sb₂₈Te₇₂", "family": "selector and phase-change alloys", "design": {"base": "Te", "second": "Sb", "second_percent": 28, "third": null, "third_percent": 0, "fourth": null, "fourth_percent": 0}, "nominal_atomic_percent": {"Sb": 28.0, "Te": 72.0}, "method": "One cell of this glass, which learned potentials quenched from the melt and DFT then relaxed. One cell's values scatter about the glass's. The melts were cooled under a load, which was chosen to bring six trial glasses near their measured densities. So fast a quench leaves more disorder than a real glass has, and the composition may really crystallise or unmix. VASP then calculated the cells in r²SCAN+rVV10 at one k-point, without spin. A cell counts as relaxed if no force is over 0.15 eV/Å. A learned potential proposes how the ions follow a strain or a field, and directions in which it slides are pinned. That can leave one cell's modulus a fifth too high. The moduli are Voigt's averages, an upper bound. Neighbours are counted within 0.4 Å of the sum of their covalent radii but not across four-membered rings, and their means are over the atoms. The mean bond length averages each kind of bond's median. The formation energy is from the elements' crystals and molecules, whose runs had their own cutoff and k-meshes, with no correction. The electrons' responses are plain r²SCAN's. The spectrum is of independent electrons on a finer mesh, with the empty bands raised by HSE06's shift. Tauc's line is fitted where α is 100,000 to 400,000 per cm. The index is at 1550 nm, from that spectrum alone. The index leaves out the defects' absorption, below the Tauc gap or under 0.25 eV in r²SCAN. A nearly gapless cell's index can be a fifth from the others'.", "check_against_measurements": {"summary": "Against measurements on chalcogenide films and glasses, this method's mean error, and its root-mean-square error in a change, were: density 3% low and 4% (32 cases, and 1 with no value); Young's modulus 14% low and 20% (32 cases); index 7% high and 11% (18 cases); dielectric constant κ 4% high and 24% (8 cases, and 2 with no value); Tauc gap 22% low and 29% (27 cases). Over amorphous materials of all sorts, they were 1% high and 2% for 50 bond lengths, and 1% high and 13% for 53 coordination numbers. Between like materials the Tauc gap did no better than predicting no change. There were too few cases to judge dielectric constant κ. No formation energy or thermal conductivity was compared.", "properties": {"density": {"bar": "met", "least_change_taken_as_resolved": "10%"}, "Young's modulus": {"bar": "missed, with an error in a change of 20%, against a bar of 13% and 44% for predicting no change", "least_change_taken_as_resolved": "22%"}, "refractive index": {"bar": "missed, with an error in a change of 11%, against a bar of 3.5% and 22% for predicting no change", "least_change_taken_as_resolved": "13%"}, "mean bond length": {"bar": "missed, with an error in a change of 2.7% among films, against a bar of 2% and 22% for predicting no change", "least_change_taken_as_resolved": "4%"}, "mean coordination number": {"bar": "missed, with an error in a change of 13% (15% among films), against a bar of 10% and 69% for predicting no change", "least_change_taken_as_resolved": "17%"}}, "failed": {"Tauc gap, between like materials": "an error in a change of 29%, against a bar of 9% and 24% for predicting no change"}}, "atoms_in_the_cell": {"Sb": 28, "Te": 72}, "density_g_per_cm3": 5.857, "youngs_modulus_gpa": 20.83, "mean_coordination": 2.74, "mean_bond_length_angstrom": 2.907, "formation_energy_ev_per_atom": 0.033, "bulk_modulus_gpa": 17.602, "shear_modulus_gpa": 7.994, "failures": [], "structure_from_the_learned_potential": {"cubic_cell_side_angstrom": 15.003, "positions_angstrom": {"Sb": [[1.298, 4.527, 8.367], [14.693, 11.817, 1.705], [7.986, 6.017, 10.953], [11.277, 14.731, 8.088], [11.758, 8.954, 3.619], [1.92, 12.354, 9.181], [11.197, 2.558, 5.135], [10.694, 7.087, 13.856], [7.51, 4.31, 2.352], [5.325, 2.746, 10.212], [3.768, 5.427, 0.256], [0.057, 0.381, 7.004], [14.472, 11.047, 5.632], [6.891, 2.444, 13.606], [14.647, 0.931, 2.982], [7.819, 9.909, 12.538], [9.94, 4.369, 8.253], [3.508, 0.604, 4.253], [5.705, 13.999, 1.131], [11.222, 2.127, 0.525], [14.723, 0.326, 13.723], [3.429, 11.487, 12.528], [11.366, 11.822, 13.658], [6.431, 12.49, 4.882], [0.449, 7.751, 13.697], [6.308, 6.58, 5.489], [14.898, 4.1, 0.221], [5.605, 13.952, 10.621]], "Te": [[2.388, 8.22, 10.441], [10.027, 3.347, 10.916], [12.706, 8.636, 6.444], [0.952, 13.268, 4.254], [7.113, 4.865, 8.413], [13.451, 6.615, 0.359], [13.256, 2.708, 13.194], [9.244, 12.516, 4.576], [12.454, 0.074, 5.076], [6.286, 0.236, 3.846], [1.774, 5.265, 13.111], [8.911, 0.201, 13.976], [14.51, 6.659, 5.74], [2.309, 14.006, 11.574], [5.812, 9.623, 6.07], [2.784, 14.127, 0.628], [14.89, 7.055, 8.736], [4.368, 1.47, 12.724], [6.024, 0.01, 7.813], [13.01, 3.991, 7.236], [7.739, 1.317, 10.619], [4.557, 11.404, 9.539], [1.951, 5.236, 2.392], [13.299, 10.138, 14.754], [1.804, 9.928, 7.003], [9.11, 11.139, 0.287], [13.241, 1.729, 8.883], [12.982, 14.298, 0.689], [12.28, 11.71, 3.42], [13.764, 7.893, 11.416], [0.12, 9.2, 3.101], [6.732, 3.616, 5.099], [2.317, 1.278, 8.707], [13.06, 3.376, 2.466], [10.981, 10.866, 8.171], [5.815, 11.414, 2.34], [10.614, 9.636, 11.92], [9.172, 9.551, 4.717], [6.824, 8.53, 10.057], [5.564, 4.879, 12.097], [1.186, 2.955, 10.662], [5.93, 12.614, 13.414], [5.476, 2.685, 1.084], [9.526, 6.519, 5.331], [9.638, 4.388, 14.676], [11.105, 14.272, 11.013], [12.058, 5.465, 11.387], [13.444, 12.372, 8.104], [5.958, 6.856, 2.678], [9.336, 1.694, 2.785], [10.287, 5.758, 2.773], [8.822, 12.681, 7.871], [3.833, 5.752, 8.908], [0.762, 10.497, 11.058], [10.658, 7.07, 9.454], [3.652, 14.048, 6.685], [8.534, 8.83, 7.826], [1.894, 1.976, 1.349], [0.744, 2.485, 5.223], [3.45, 10.668, 4.876], [9.048, 14.025, 1.503], [7.713, 7.297, 13.806], [4.486, 8.488, 12.485], [8.164, 12.588, 10.623], [3.65, 8.377, 0.173], [9.732, 8.433, 1.377], [2.684, 7.991, 3.239], [3.431, 6.566, 6.247], [2.471, 11.303, 0.337], [13.898, 13.967, 11.343], [9.298, 1.642, 7.101], [3.918, 3.192, 5.247]]}}, "structure_relaxed_by_dft": {"cubic_cell_side_angstrom": 15.286, "positions_angstrom": {"Sb": [[1.673, 4.621, 8.477], [14.846, 12.156, 1.766], [7.851, 6.127, 11.115], [11.544, 14.994, 8.305], [11.933, 9.242, 3.524], [1.846, 12.743, 9.617], [11.313, 2.474, 5.238], [10.789, 7.309, 14.227], [7.562, 4.32, 2.429], [5.511, 2.791, 10.528], [3.727, 5.756, 0.597], [0.297, 0.475, 7.282], [14.795, 11.193, 5.664], [7.0, 2.622, 14.095], [14.723, 0.862, 3.195], [8.168, 10.165, 12.71], [9.986, 4.451, 8.294], [3.643, 0.516, 4.342], [6.081, 14.091, 1.176], [11.477, 2.301, 0.583], [14.989, 0.433, 14.09], [3.369, 11.739, 12.932], [11.779, 11.877, 13.702], [6.549, 12.627, 4.956], [0.281, 7.786, 14.043], [6.402, 6.709, 5.534], [15.222, 4.228, 0.514], [5.832, 13.921, 10.627]], "Te": [[2.281, 8.487, 10.929], [10.319, 3.225, 10.864], [13.019, 8.766, 6.39], [0.878, 13.555, 4.234], [7.149, 4.846, 8.523], [13.607, 6.65, 0.446], [13.616, 2.876, 13.651], [9.368, 12.747, 4.628], [12.689, 0.04, 5.211], [6.409, 0.043, 3.845], [1.786, 5.332, 13.684], [9.043, 0.432, 14.158], [14.832, 6.75, 5.777], [2.362, 14.266, 11.971], [6.092, 9.678, 6.29], [3.09, 14.586, 0.517], [15.082, 6.824, 8.637], [4.807, 1.298, 12.953], [6.176, 15.112, 7.871], [13.055, 3.901, 7.193], [8.082, 1.546, 11.0], [4.427, 11.566, 9.734], [1.79, 5.602, 2.612], [13.5, 10.222, 15.192], [1.846, 10.16, 7.098], [9.409, 11.467, 15.237], [13.657, 1.875, 8.972], [13.172, 14.593, 0.69], [12.538, 12.015, 3.633], [14.222, 7.496, 11.53], [0.137, 9.461, 3.116], [6.874, 3.637, 5.158], [2.54, 1.317, 8.922], [13.198, 3.457, 2.668], [11.358, 11.038, 8.215], [6.051, 11.536, 2.37], [10.969, 9.704, 11.989], [9.412, 9.779, 4.853], [6.899, 8.69, 10.246], [5.373, 5.088, 12.167], [1.53, 3.108, 10.837], [6.001, 12.518, 13.647], [5.531, 2.663, 1.258], [9.572, 6.782, 5.405], [9.914, 4.548, 15.013], [11.391, 14.552, 11.182], [12.052, 5.697, 11.722], [13.712, 12.532, 8.13], [6.057, 6.898, 2.708], [9.48, 1.645, 2.784], [10.287, 6.116, 2.782], [9.244, 12.887, 7.907], [4.003, 6.161, 8.922], [0.63, 10.725, 11.274], [10.681, 7.056, 9.65], [3.752, 14.253, 6.788], [8.507, 9.04, 7.935], [1.594, 1.786, 1.11], [0.832, 2.446, 5.313], [3.498, 10.849, 4.981], [9.212, 14.451, 1.384], [7.887, 7.495, 13.947], [4.42, 8.671, 12.798], [8.373, 12.661, 10.716], [3.594, 8.669, 0.202], [9.788, 8.704, 1.417], [2.748, 8.519, 3.428], [3.467, 6.668, 6.226], [2.43, 11.861, 0.475], [14.167, 14.465, 11.488], [9.49, 1.527, 7.265], [4.088, 3.164, 5.256]]}}, "run_times": ["melt and quench on a learned NEP in LAMMPS, and an anneal on PET-MAD-S 1.6, 6 runs (100 atoms): 712 to 1,167 s each on 4 vCPUs (AMD EPYC, Intel Xeon).", "r²SCAN+rVV10 relaxation in VASP, 5 runs (100 atoms): 915 to 1,919 s each on 16 vCPUs (AMD EPYC, Intel Xeon).", "a step, with no result, 4 runs: 65 to 95 s each on 16 vCPUs (Intel Xeon).", "r²SCAN+rVV10 elastic constants in VASP, 5 runs (100 atoms): 1,062 to 1,438 s each on 16 vCPUs (AMD EPYC, Intel Xeon).", "HSE06 levels in VASP, 4 runs (100 atoms): 155 to 269 s each on 16 vCPUs (AMD EPYC, Intel Xeon).", "r²SCAN optical spectrum in VASP, 4 runs (100 atoms): 455 to 695 s each on 16 vCPUs (AMD EPYC, Intel Xeon)."]}